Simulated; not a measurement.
{"formula": "Ba2LaInSe5", "space_group": "Cmc2_1", "property": "spin–orbit splittings at the band edges", "method": {"name": "r²SCAN with spin–orbit coupling", "program": "dft", "known_error": "In our tests on 11 semiconductors with no atom heavier than tellurium, r²SCAN's split-off energies were typically 5% under the measured ones (in Carrier and Wei, arXiv:cond-mat/0403409), while its gaps are usually too narrow, and its spin splittings have had only one test against measurement (Sakano et al., arXiv:1205.3005)."}, "notes": ["The bands, and so the gap, were made self-consistent with spin–orbit coupling, with no atom moved.", "The remaining notes are on the crystal's structure and ground state.", "The gap in r²SCAN+rVV10 is typically 20 to 30% too narrow, by our tests."], "caution": "Some of these results are doubtful; see the notes after them.", "structure": {"cell": {"a": 4.371, "b": 19.093, "c": 13.319}, "sites": [["Ba", "4a", 0, 0.1147, 0], ["Ba", "4a", 0, 0.1285, 0.3655], ["La", "4a", 0, 0.2103, 0.6643], ["In", "4a", 0, 0.4501, 0.2454], ["Se", "4a", 0, 0.0451, 0.6343], ["Se", "4a", 0, 0.291, 0.015], ["Se", "4a", 0, 0.3175, 0.3191], ["Se", "4a", 0, 0.3615, 0.6805], ["Se", "4a", 0, 0.4945, 0.9179]], "relaxed_in": "r²SCAN+rVV10", "starting_structure": "a calculated one from the Alexandria database"}, "values": {"r²SCAN_gap_without_the_coupling_eV": 1.49, "r²SCAN_gap_with_the_coupling_eV": 1.4, "valence_top_at": "Γ", "conduction_bottom_at": "Γ", "valence_spin_splitting_meV": 0, "valence_spin_splitting_coefficient_α_eV_Å": 0.08, "conduction_spin_splitting_meV": 0, "conduction_spin_splitting_coefficient_α_eV_Å": 0.13}, "ground_state": {"method": "r²SCAN+rVV10", "program": "dft", "energy_above_hull_meV_per_atom": 3, "magnetic_order": "none"}, "notes_on_the_results": {"notes": ["Without the coupling, the valence edge at Γ has three levels within 139 meV. With it, the second pair of levels there lies 114 meV lower than the first, and the third 201 meV lower. The closest fit to one threefold level has a split-off energy of 109 meV. That doesn't count as a value, since without the coupling another level lies only 71 meV beyond them, and may be among those pairs.", "Without the coupling, the conduction edge isn't a threefold level that lies clear of the other bands, so it gets no split-off energy.", "Spins at the valence edge: the band's two branches lie within 1 meV of each other. Near Γ they part by 2αk, with a linear coefficient α of 0.08 eV Å along [0 1 0] and next to nothing across it. The spins keep mostly to one axis, along [1 0 0]. Their component along it makes up 97% of their squared length, with each direction of k weighted by its splitting squared. Rashba's pattern makes up 33% of the spins' squared length, with the same weights.", "Spins at the conduction edge: the band's two branches lie within 1 meV of each other. Near Γ they part by 2αk, with a linear coefficient α of 0.13 eV Å along [1 0 0], under 0.05 along [0 1 0], and next to nothing at right angles to both. The spins mix Rashba's pattern with Dresselhaus's. Their component along any one axis makes up at most 88% of their squared length, with each direction of k weighted by its splitting squared. Rashba's pattern makes up 82% of the spins' squared length, with the same weights."]}, "run_times": {"this_property": ["r²SCAN single point, 2 runs (18 atoms): 30 s (20 k-points) and 74 s (80 k-points) on 4 vCPUs (AMD EPYC).", "r²SCAN single point with band energies (18 atoms, 20 k-points, bands at 48 k-points): 32 s on 16 vCPUs (AMD EPYC).", "r²SCAN single point with band energies (18 atoms, 20 k-points, bands at 4 k-points): 33 s on 4 vCPUs (AMD EPYC).", "r²SCAN+SOC single point with band energies (18 atoms, 20 k-points, with a search for the band edges over many further k-points): 3.1 min on 16 vCPUs (AMD EPYC).", "Together these used 67 vCPU-minutes."]}}